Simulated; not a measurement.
{"formula": "CeNi9Si2", "space_group": "I4_1/amd", "property": "optical response and colour of a metal", "method": {"name": "r²SCAN", "program": "dft", "known_error": "In our tests on 21 metals, its reflectance near 633 nm missed the measured one by 4 percentage points in the median, but by 19 to 28 in copper, TiN and AuAl₂, and in an earlier test by 38 in VN."}, "notes": ["The spectrum is that of independent particles, without local fields or spin–orbit coupling. The free electrons' damping isn't calculated, but taken as 0.1 eV. The transitions between bands are smeared by 0.1 eV, and their lifetimes, which would smooth peaks and dips, are left out.", "A reflectance is a flat surface's at normal incidence, and the colour is that of its mirror reflection in daylight. They and ε are means over polarisations. The film is free-standing and has that mean ε, and the sunlight is AM1.5G. The sphere is far smaller than the wavelength, and a value for a range is a mean over photon energy.", "Correlation, which makes the electrons of a narrow f band heavier, is left out, so the real plasma energies are probably lower. r²SCAN misplaces the f levels of Ce, so the transitions from or to them are unreliable.", "The lowest plasmon is taken as the first energy at which ε₁ rises through zero with an ε₂ under 2, or under 5 if that zero is sharp. The strongest peak of energy loss can lie far higher. Over 8 eV ε₁ often grazes zero, so the plasmon can be many eV wide, and another zero could have counted. Its energy hasn't been tested against measurement.", "The remaining notes are on the crystal's structure and ground state.", "r²SCAN leaves the 4f electron of trivalent Ce at the Fermi level, which can make an insulator a metal. A partly filled 4f shell has several states in r²SCAN, and a calculation can end in one that is up to 0.1 eV per atom above the lowest."], "structure": {"origin_choice": 2, "cell": {"a": 9.702, "c": 6.128}, "sites": [["Ce", "4a", 0, 0.75, 0.125], ["Ni", "4b", 0, 0.25, 0.375], ["Ni", "32i", 0.1243, 0.0472, 0.1867], ["Si", "8d", 0, 0, 0.5]], "relaxed_in": "r²SCAN", "starting_structure": "a calculated one from the Materials Project"}, "values": {"unscreened_plasma_energy_of_free_electrons_eV": 2.76, "least_unscreened_plasma_energy_over_polarisations_eV": 1.87, "polarisation_of_plasmon_and_onset": "along c", "lowest_plasmon_eV": 15.8, "interband_onset_eV": null, "reflectance_percent": {"450 nm": 61, "550 nm": 66, "633 nm": 67, "650 nm": 67}, "permittivity_at_633_nm": {"ε1": -11, "ε2": 26}, "interband_ε2": {"0.5 eV": 77, "0.75 eV": 80, "1 eV": 66, "1.25 eV": 53, "1.5 eV": 42, "2 eV": 25, "3 eV": 11, "5 eV": 5.9}, "plasmonic_quality_−ε1/ε2_at_633_nm": 0.44, "colour_CIELAB": {"L*": 85, "a*": -1, "b*": 4, "C*": 5}, "sunlight_absorbed_by_an_opaque_piece_percent": 32, "daylight_through_a_10_nm_film_percent": 19, "width_of_hyperbolic_range_eV": 0.0, "absorption_of_a_small_sphere_in_water_um2_per_um3": {"400 to 700 nm": 15, "700 to 1350 nm": 3.1}, "mean_interband_ε2_from_800_to_2500_nm": 65}, "ground_state": {"method": "r²SCAN", "program": "dft", "energy_above_hull_meV_per_atom": 0, "magnetic_order": "none"}, "notes_on_the_results": {"notes": ["The free electrons' plasma energy is 2.76 eV (1.9 across c and 4.0 along c). The plasmon is given for light polarised along c, where the crystal conducts best. That polarisation's ε₁ first rises through zero at 6.21 eV, but with an ε₂ of 4.4 that is too damped to count as a plasmon. With such a loss a zero counts only if its width is under a fifth of its energy, and this one's width is more than that energy. The lowest zero that is sharp, or has little loss, is the plasmon at 15.80 eV.", "For light polarised along c, the ε₂ of the transitions between bands is already over 1 at 0.3 eV, the lowest energy that is looked at, so no onset is given. A clear window, in which it stays under 1 just above the plasmon, is looked for only where the plasmon lies under 5 eV.", "The absorption of a small sphere of it in water has no strong, clear peak between 0.5 and 5 eV, but rises to 69 μm² per μm³ by 5 eV. The sphere's plasmon needs ε₁ near −3.5 and a small ε₂.", "From 6.21 eV to 7.57 eV, ε₁ is negative for one polarisation and positive for another, and that is the widest of several such stretches. But to count as hyperbolic it has to be larger in size than ε₂ in both, and no such range is 0.05 eV wide. Within that stretch it comes nearest at 7.10 eV, where ε is −0.56 + 4.5i across c and 0.54 + 4.4i along c."]}, "run_times": {"this_property": ["r²SCAN single point with independent-particle optics (24 atoms, 256 k-points, 128-point k-mesh for the optics, 391 bands, k·p interpolation between the k-points): 2.0 min on 16 vCPUs (AMD EPYC)."]}}